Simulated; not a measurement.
{"formula": "Nb2Co3Zn", "space_group": "P6_3/mmc", "property": "optical response and colour of a metal", "method": {"name": "r²SCAN", "program": "dft", "known_error": "In our tests on 21 metals, its reflectance near 633 nm missed the measured one by 4 percentage points in the median, but by 19 to 28 in copper, TiN and AuAl₂, and in an earlier test by 38 in VN."}, "notes": ["The spectrum is that of independent particles, without local fields or spin–orbit coupling. The free electrons' damping isn't calculated, but taken as 0.1 eV. The transitions between bands are smeared by 0.1 eV, and their lifetimes, which would smooth peaks and dips, are left out.", "A reflectance is a flat surface's at normal incidence, and the colour is that of its mirror reflection in daylight. They and ε are means over polarisations. The film is free-standing and has that mean ε, and the sunlight is AM1.5G. The sphere is far smaller than the wavelength, and a value for a range is a mean over photon energy.", "These are the figures of the magnetic order that is given, and can change much with that order. The plasma energy and colour can be far off if the moments are false.", "The lowest plasmon is taken as the first energy at which ε₁ rises through zero with an ε₂ under 2, or under 5 if that zero is sharp. The strongest peak of energy loss can lie far higher. Over 8 eV ε₁ often grazes zero, so the plasmon can be many eV wide, and another zero could have counted. Its energy hasn't been tested against measurement.", "The remaining notes are on the crystal's structure and ground state.", "r²SCAN puts the magnetic metals Cr, Fe and Co too low in energy beside many of their compounds, so one that has been made can seem unstable, most of all where that element is among its competing phases.", "r²SCAN can give a metal moments that are too large, or that the real one lacks, and can choose the wrong order."], "structure": {"cell": {"a": 4.815, "c": 8.112}, "sites": [["Nb", "4f", "1/3", "2/3", 0.068], ["Co", "6h", 0.8283, 0.6566, 0.25], ["Zn", "2a", 0, 0, 0]], "relaxed_in": "r²SCAN", "starting_structure": "a calculated one from the Alexandria database"}, "values": {"unscreened_plasma_energy_of_free_electrons_eV": 3.0, "least_unscreened_plasma_energy_over_polarisations_eV": 2.94, "polarisation_of_plasmon_and_onset": "none, as they are those of the mean ε", "lowest_plasmon_eV": 18.72, "interband_onset_eV": null, "reflectance_percent": {"450 nm": 58, "550 nm": 62, "633 nm": 61, "650 nm": 60}, "permittivity_at_633_nm": {"ε1": 0.89, "ε2": 32}, "interband_ε2": {"0.5 eV": 87, "0.75 eV": 63, "1 eV": 46, "1.25 eV": 41, "1.5 eV": 36, "2 eV": 32, "3 eV": 18, "5 eV": 8.2}, "colour_CIELAB": {"L*": 83, "a*": -2, "b*": 3, "C*": 4}, "sunlight_absorbed_by_an_opaque_piece_percent": 37, "daylight_through_a_10_nm_film_percent": 15, "width_of_hyperbolic_range_eV": 0.0, "absorption_of_a_small_sphere_in_water_um2_per_um3": {"400 to 700 nm": 11, "700 to 1350 nm": 3.6}, "mean_interband_ε2_from_800_to_2500_nm": 53}, "ground_state": {"method": "r²SCAN", "program": "dft", "energy_above_hull_meV_per_atom": 68, "magnetic_order": "ferromagnetic"}, "notes_on_the_results": {"notes": ["The free electrons' plasma energy is 3.00 eV (2.9 across c and 3.1 along c). The mean ε₁ first rises through zero at 0.38 eV, but with an ε₂ of 105 that is too damped to count as a plasmon. The lowest zero that is sharp, or has little loss, is the plasmon at 18.72 eV.", "The mean ε₂ of the transitions between bands is already over 1 at 0.3 eV, the lowest energy that is looked at, so no onset is given. A clear window, in which it stays under 1 just above the plasmon, is looked for only where the plasmon lies under 5 eV.", "The absorption of a small sphere of it in water has no strong, clear peak between 0.5 and 5 eV, but rises to 65 μm² per μm³ by 5 eV. The sphere's plasmon needs ε₁ near −3.5 and a small ε₂.", "From 0.53 eV to 0.93 eV, ε₁ is negative for one polarisation and positive for another, and that is the widest of several such stretches. But to count as hyperbolic it has to be larger in size than ε₂ in both, and no such range is 0.05 eV wide. Within that stretch it comes nearest at 0.61 eV, where ε is 7.2 + 84i across c and −7.6 + 83i along c."]}, "run_times": {"this_property": ["r²SCAN single point with independent-particle optics (12 atoms, 600 k-points, 199 bands, k·p interpolation between the k-points, spin-polarised): 77 s on 16 vCPUs (Intel Xeon)."]}}